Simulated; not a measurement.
{"formula": "Ba2ScGaTe5", "space_group": "Cmc2_1", "property": "piezoelectric response", "method": {"name": "r²SCAN+rVV10, from the Berry phases and stresses of strained cells, the Born charges and the vibrations at Γ, at 0 K, with the response to a field in r²SCAN", "program": "dft", "known_error": "In our tests of r²SCAN on three crystals like wurtzite, d₃₃ was 2 to 20% from the measured one, and a soft crystal's coefficients, or those whose electrons' and atoms' parts largely cancel, can be much further off."}, "notes": ["The coefficients are the independent ones of one domain, in Voigt's notation, with x along a and y in the plane of a and b. e is for a held strain, and d for a free crystal. Both change sign in the inverted crystal.", "The values leave out spin–orbit coupling.", "The remaining notes are on the crystal's structure and ground state.", "Without spin–orbit coupling, a narrow gap in r²SCAN+rVV10 of a compound of Sb, Te, Hg or Tl can be too wide as well as too narrow.", "With spin–orbit coupling a gap in r²SCAN+rVV10 is usually too narrow, so it needn't be nearer the real one than the gap without."], "structure": {"cell": {"a": 4.399, "b": 19.975, "c": 14.022}, "sites": [["Ba", "4a", 0, 0.1223, 0], ["Ba", "4a", 0, 0.13, 0.3682], ["Sc", "4a", 0, 0.2064, 0.6649], ["Ga", "4a", 0, 0.4392, 0.259], ["Te", "4a", 0, 0.0497, 0.6491], ["Te", "4a", 0, 0.2957, 0.029], ["Te", "4a", 0, 0.3101, 0.3124], ["Te", "4a", 0, 0.348, 0.6824], ["Te", "4a", 0, 0.5016, 0.4194]], "relaxed_in": "r²SCAN+rVV10", "starting_structure": "a calculated one from the Alexandria database"}, "values": {"largest_longitudinal_e_C_per_m2": 0.11, "largest_longitudinal_d_pC_per_N": 10.2, "largest_shear_d_pC_per_N": 17.1, "size_of_hydrostatic_d_pC_per_N": 4.2, "largest_longitudinal_g_mV_m_per_N": 72.4, "largest_thickness_coupling_k2_percent": 0.2, "largest_shear_thickness_coupling_k2_percent": null, "largest_clamped_film_e31f_C_per_m2": 0.39, "largest_harvesting_figure_GPa": 1.1, "e_C_per_m2": {"e15": 0.08, "e24": -0.04, "e31": 0.08, "e32": 0.33, "e33": -0.11}, "d_pC_per_N": {"d15": 2.5, "d24": -3.5, "d31": 1.6, "d32": 12.8, "d33": -10.2}, "elastic_constants_GPa": {"C11": 73.9, "C12": 18.7, "C13": 26.8, "C22": 43.9, "C23": 25.7, "C33": 47.4, "C44": 12.2, "C55": 31.5, "C66": 21.5}}, "ground_state": {"method": "r²SCAN+rVV10", "program": "dft", "energy_above_hull_meV_per_atom": 6, "magnetic_order": "none"}, "notes_on_the_results": {"notes": ["The longitudinal e is largest in size along c, at −0.11 C/m². Of that, −0.07 comes from the electrons with the atoms held, and −0.04 from the atoms' shifts.", "A plate's most nearly longitudinal thickness vibration has a coupling k² of up to 0.2%, with the plate's normal along c. Along it, the static permittivity with the cell held is 15.3, and the stiffness against stretching is 47 GPa. A shear thickness vibration's k² is too unsure to count as a result, since a small error in the forces would change it by more than a quarter.", "In a film that its substrate holds in the plane, the transverse coefficient e₃₁,f, which is the charge on its faces for a stretch in the plane, is up to 0.39 C/m² in size, with the film's normal along c. With that normal, e₃₁,f is +0.39 C/m² for a stretch along (x, y, z) = (0.00, 1.00, 0.00), against +0.14 for one across that. Of the +0.39, −0.06 comes from the electrons with the atoms held, and +0.45 from the atoms' shifts, to which the vibration at 24 cm⁻¹ (63% Te and 28% Ba, by kinetic energy) gives +0.23. The harvesting figure e₃₁,f²/ε is up to 1.1 GPa, with the normal along c, where the film's relative permittivity is 15.3.", "In size, the largest longitudinal d is 10.2 pC/N, along c. The largest voltage coefficient g of a plate with electrodes on its faces, which is d over the free crystal's permittivity, both along its normal, is 72.4 mV m/N, along c. The largest shear coefficient of any cut is 17.1 pC/N in size, with the field along (x, y, z) = (0.00, 0.60, 0.80), and the shear in a plane that contains the field. The hydrostatic coefficient, which is the polarisation that an equal pressure on all sides gives, is 4.2 pC/N in size. The least principal strain coefficient for a field along the polar axis is too unsure to count as a result, since a small error in the forces would change it by more than a quarter. The smaller entries of d are as uncertain, though the largest is firm.", "Those oversensitive figures came out as follows: the shear k² 2.0% and the least principal strain coefficient −10.2 pC/N."]}, "run_times": {"this_property": ["r²SCAN+rVV10 finite-difference Γ-point phonons with their ground state (18 atoms, 81 k-points): 13 min on 16 vCPUs (Intel Xeon).", "r²SCAN DFPT permittivity and Born charges with their ground state (18 atoms, 81 k-points, 300-point k-mesh for the density and further k-points of its own for the field's response): 11 min on 16 vCPUs (Intel Xeon).", "r²SCAN+rVV10 single point with Berry-phase polarisation, 7 runs (18 atoms, 484 k-points): 3.5 to 6.6 min each on 16 vCPUs (Intel Xeon), summing to 34 min.", "Together these used 15 vCPU-hours."]}}